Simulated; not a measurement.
{"formula": "CoC6N6H3", "space_group": "P-31m", "property": "band gap under pressure", "method": {"name": "r²SCAN, from cells of slightly less and more volume with the shape and atoms relaxed, at 0 K", "program": "dft", "known_error": "In our tests of r²SCAN on nine mostly stiff crystals without moments, the gap's dE/d ln V was on average 1.0 eV from the measured one and its dE/dP 7 meV per GPa, though a soft crystal's error per GPa can be many times that."}, "notes": ["The remaining notes are on the crystal's structure and ground state.", "The gap in r²SCAN is typically 20 to 30% too narrow, by our tests."], "caution": "Some of these results are doubtful; see the notes after them.", "values": {"gap_slope_with_pressure_meV_per_GPa": null, "gap_slope_with_log_volume_eV": null, "least_direct_gap_slope_with_log_volume_eV": -3.14, "hydrostatic_bulk_modulus_GPa": 39.5}, "structure": {"cell": {"a": 6.403, "c": 5.601}, "sites": [["Co", "1a", 0, 0, 0], ["C", "6k", 0.2369, 0, 0.1952], ["N", "6k", 0.3783, 0, 0.3228], ["H", "3g", 0.5, 0, 0.5]], "relaxed_in": "r²SCAN", "starting_structure": "a calculated one from the Materials Project"}, "ground_state": {"method": "r²SCAN", "program": "dft", "energy_above_hull_meV_per_atom": 391, "band_gap_eV": 4.71, "magnetic_order": "none"}, "notes_on_the_results": {"notes": ["With 2% less and more volume (steps of 0.02 in ln V), and the shape and atoms relaxed, the pressure changes by +0.77 and −0.80 GPa, which is a bulk modulus of 39.5 GPa. Each 1% of volume changes a by 0.76% and c by −0.53%.", "The r²SCAN gap changes by +57 meV when squeezed and by −66 meV when stretched. Those make no single slope. The squeezed side alone gives a dE/d ln V of −2.83 eV and the stretched side −3.30, and neither counts as a result.", "The least direct gap changes by +58 meV when squeezed and by −67 meV when stretched, so its dE/d ln V is −3.14 eV and its dE/dP is 79.4 meV per GPa."]}, "run_times": {"this_property": ["r²SCAN relaxation in a fixed cell, 7 runs (16 atoms, 252 k-points): from 4 s to 12 s (both of those: 3 steps) on 16 vCPUs, summing to 52 s.", "r²SCAN single point with band energies, 3 runs (16 atoms, 4×4×4 k-mesh): from 14 s (bands at 19 k-points) to 16 s (bands at 39 k-points) on 4 vCPUs (Intel Xeon), summing to 46 s.", "Together these used 17 vCPU-minutes."]}}